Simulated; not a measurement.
{"formula": "NiSnF6", "space_group": "C2/m", "property": "magnetic ordering temperature, exchange couplings and magnons", "method": {"name": "r²SCAN+U (U = 2.4 eV on Ni) fit to collinear orders' energies, with a classical Monte Carlo", "program": "The DFT code and UppASD 6.0.2", "known_error": "On oxides and fluorides with a U it was mostly too low, and came within a quarter of the measured ordering temperature for 7 of 9 in our first test but only 1 of 11 in a second, where it gave 0.1 to 2 times the measured one, and it was far too high for a ferromagnetic iodide."}, "notes": ["The couplings are from the energies of collinear orders, with the relaxed crystal held. 20 runs were made, in cells of up to 32 atoms. The k-meshes have 24 to 60 points.", "The magnons are from linear spin-wave theory without anisotropy.", "The Curie–Weiss temperature is much rougher than an ordering temperature, and can have the wrong sign where couplings compete.", "A coupling's neighbours are the number of such pairs that an atom of its first site has, on average.", "With the same couplings, quantum spins S would have mean-field and Curie–Weiss temperatures (S + 1)/S times as large as these classical ones.", "With a U the couplings and magnons may still be too strong. Classical spins order too low, which can hide that in the temperature.", "The values leave out spin–orbit coupling.", "The remaining notes are on the crystal's structure and ground state.", "In our tests on five chlorides and bromides, the gap in r²SCAN with a U was up to 1.5 eV too narrow. We have tested no fluoride, whose gap may be several eV too narrow.", "r²SCAN+U can choose the wrong magnetic order, or give one to a crystal that really has none."], "caution": "Some of these results are doubtful; see the notes after them.", "values": {"neel_temperature_K": 4.0, "mean_field_temperature_K": 8.0, "curie_weiss_temperature_K": -14, "model_keeps_the_order": true, "magnon_bandwidth_meV": 3.0, "fastest_magnon_speed_km_per_s": 1.8, "slowest_magnon_speed_km_per_s": 0.3, "mean_spins_with_what_they_induce_μB": {"Ni": 2.0}, "chief_couplings": [{"pair": "Ni–Ni", "distance_Å": 5.3, "neighbours": 2, "spins": "opposed", "J_meV": -0.33}, {"pair": "Ni–Ni", "distance_Å": 5.39, "neighbours": 4, "spins": "half opposed", "J_meV": -0.26}, {"pair": "Ni–Ni", "distance_Å": 5.39, "neighbours": 4, "spins": "half opposed", "J_meV": -0.21}, {"pair": "Ni–Ni", "distance_Å": 5.6, "neighbours": 2, "spins": "opposed", "J_meV": -0.65}, {"pair": "Ni–Ni", "distance_Å": 7.54, "neighbours": 2, "spins": "parallel", "J_meV": 0.01}, {"pair": "Ni–Ni", "distance_Å": 7.71, "neighbours": 4, "spins": "parallel", "J_meV": 0.02}]}, "structure": {"cell": {"a": 9.22, "b": 5.598, "c": 5.304, "beta": 125.11}, "sites": [["Ni", "2a", 0, 0, 0], ["Sn", "2d", 0, 0.5, 0.5], ["F", "4i", 0.2523, 0, 0.1313], ["F", "8j", 0.0603, 0.2518, 0.3119]], "relaxed_in": "r²SCAN+U (U = 2.4 eV on Ni)", "starting_structure": "a calculated one from the Alexandria database"}, "ground_state": {"method": "r²SCAN+U", "program": "dft", "energy_above_hull_meV_per_atom": 12, "magnetic_order": "antiferromagnetic"}, "notes_on_the_results": {"notes": ["They are fitted to E = −Σ J e·e over pairs of unit vectors, so a positive J favours parallel spins. There are 7 couplings, out to 9.2 Å, which take in those of longer bonds. Of the couplings, 1 is too small to tell from none, and taken as none. The fit has no separate term for one bond within that reach, at 9.22 Å, so its coupling is either missing or taken in by others. The fit misses the energies by 0.00 meV per spin, where those energies span 2.9 meV per spin.", "All of one atom's couplings add up to: Ni +2.06 meV. In such a sum each counts as positive where it favours this order. In the model, parallel spins lie 2.9 meV per spin above this order, with the structure held.", "In the model this order is stable against every small turn, so no spiral, canting or other order lies lower.", "Couplings that oppose this order cancel 31% of those that favour it. The Monte Carlo's figure is sensitive to errors in that share.", "The remaining notes are on the crystal's structure and ground state.", "The crystal lies 12 meV per atom above another structure of this formula, one from the Materials Project in space group R-3."]}, "run_times": {"this_property": ["r²SCAN+U single point, 14 runs (spin-polarised): from 9 s (16 atoms, 60 k-points) to 23 s (32 atoms, 24 k-points) on 16 vCPUs (AMD EPYC), summing to 2.7 min.", "r²SCAN+U single point, 6 runs (16 atoms, 48 k-points, spin-polarised): 13 to 16 s each on 4 vCPUs (AMD EPYC), summing to 89 s.", "UppASD, classical Heisenberg Monte Carlo temperature scan with the model's ground state and spin waves (2 spins and 18 couplings per cell, supercells of some thousands of spins): 28 s on 16 vCPUs (AMD EPYC).", "Together these used 57 vCPU-minutes."]}}